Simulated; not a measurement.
{"material": "amorphous SiO₂/largely crystalline HfO₂ with an oxide layer of 75% Ga and 25% Pr", "family": "dipole layers between amorphous silica and largely crystalline hafnia", "design": {"dopant": "Ga", "codopant": "Pr", "share": 25}, "added_cations_1e14_per_cm2": {"Ga": 5.44, "Pr": 1.81}, "method": "Learned potentials made this structure. NEP89 quenched the two films, and PET-MAD relaxed them, and then, with every mass set to 25 u, melted the middle of the stack at 5000 K, held it at 3200 K for 4.5 ps, cooled it to 1400 K in 9 ps and then to 100 K, and relaxed it. r²SCAN in our DFT code at 500 eV (PAW, Γ point, dipole correction) then relaxed it for up to 12 steps, towards 0.12 eV/Å. Atoms tagged 0 stayed where the potentials put them, and those tagged 2 moved as one body. The undoped stacks' and crystalline oxides' values were calculated beforehand in our DFT code, with the same PAW files. A threshold shift is the vacuum step of a blank, which is the same stack with a layer of HfO₂, less this stack's. The learned potential is poor for open 4f shells, so it melted La in place of Pr, and only the DFT relaxation tells the two apart. There Pr is trivalent, with its 4f electrons held in the core, so their levels are left out of the gap.", "check_against_measurements": "This method missed its check: for six elements, differences between mean shifts were 0.32 V off, where 0.25 was allowed and predicting no change gives 0.44. That supports a large change's direction, and not its size. The other quantities are unchecked. No measured shift was compared for Ga. No measured shift was compared for Pr.", "limits": "There is no silicon channel, gate metal or fixed charge, and the layer was put at the interface by hand. The potentials have no explicit long-range electrostatics. PET-MAD's energies favour large dipoles more than r²SCAN's do, so it probably exaggerates differences between layers. The slab's free faces can set its gap. The melt's height is fixed by an assumed volume for each oxide, which the added thickness mostly repeats.", "note": "This is one small glass. Its step scatters from glass to glass by 0.6 to 1.2 V, depending on the layer, so only the mean of many is a prediction. A state's shares are as our DFT code divides it among the atoms, and another division would give other shares.", "caution": "Some of these results are doubtful; see the notes after them.", "zero_of_the_shifts": "The blank only adds HfO₂ to HfO₂, which should shift nothing, yet its vacuum step lies 0.26 ± 0.05 V from that of the stack with no layer, for an unknown cause. So the zero of these shifts is unsure by about that much, and those from the blank were mostly more negative than the measured ones. This layer's mean shift is negative from the blank and positive from the stack with no layer, so the calculation doesn't show which way it moves a threshold.", "threshold_shift_of_all_cells_V": {"mean": -0.034, "standard_error": 0.068, "cells": 127, "mean_from_the_stack_with_no_layer": 0.227}, "r2SCAN": {"vacuum_step_hafnia_less_silica_eV": -0.181, "slab_gap_eV": 3.648, "highest_filled_state_shares": {"Si": 0.0, "O": 0.95, "Hf": 0.05, "Pr": 0.0, "Ga": 0.0}, "lowest_empty_state_shares": {"Si": 0.08, "O": 0.6, "Hf": 0.04, "Pr": 0.05, "Ga": 0.24}, "threshold_shift_V": -1.446, "largest_force_left_eV_per_angstrom": 0.105, "dopants": {"Ga": {"effective_coordination_number": 4.09, "oxygen_bond_angstrom": 1.872, "share_of_its_oxygens_on_Si": 0.63, "share_of_its_oxygens_on_Hf": 0.32}, "Pr": {"effective_coordination_number": 5.65, "oxygen_bond_angstrom": 2.421, "share_of_its_oxygens_on_Si": 0.67, "share_of_its_oxygens_on_Hf": 0.33}}, "Si_O_Si_bridges": 41, "oxygens_on_one_Si": 14, "O_O_bonds": 0}, "structure_from_the_learned_potentials": {"cell_angstrom": [10.5, 10.5, 29.0], "elements": "Si Si O O Si O O Si O Si Si Si O O O O Si Si O O O O Si O O O O O Si O Si O O O O O Si O Si O Si O O O O O O O O O Si O Si Si Si Si O Si O O O O O Si Si O O O O O O Si O O O O O O Hf O O O O O Hf O O Hf O Hf O O Hf O O O Hf Hf O Hf Hf O O Hf O O O O Hf Hf O Hf Hf Hf O O O O Hf O O O O O O O Hf O Hf Hf O O Hf O O O O Hf Hf Hf O Hf O O Pr O O Ga O Ga O Ga O O O Ga O O O Pr O Ga Ga O", "tags": "10011110111001011101001010100101101010011100011111101000111000010011101011221221211222222111112112122221121222212121111222111111212221212121112211111111111111111111", "positions_angstrom": [[6.384, 3.645, 12.396], [10.06, 7.42, 6.499], [2.42, 7.739, 7.637], [3.48, 8.0, 9.983], [0.202, 1.557, 15.999], [0.922, 3.643, 9.662], [6.397, 4.07, 10.803], [6.4, 3.985, 7.045], [5.976, 10.456, 11.138], [1.465, 2.04, 11.967], [8.827, 2.32, 11.29], [7.18, 6.887, 6.192], [9.618, 8.591, 7.55], [3.626, 4.231, 10.302], [2.889, 2.609, 8.561], [0.621, 9.697, 10.08], [2.007, 4.43, 10.62], [7.644, 4.568, 9.853], [6.654, 5.325, 6.102], [8.946, 6.406, 12.761], [2.307, 5.9, 5.841], [6.117, 7.909, 5.462], [2.671, 7.273, 11.202], [0.992, 3.598, 7.035], [1.758, 5.999, 10.774], [8.722, 7.001, 5.633], [1.583, 8.21, 11.882], [6.251, 1.048, 8.609], [8.091, 9.01, 7.915], [7.572, 9.727, 13.897], [3.432, 8.661, 8.487], [2.063, 1.224, 10.699], [0.381, 2.466, 17.418], [0.709, 1.144, 8.482], [8.916, 3.712, 10.44], [4.889, 4.062, 7.614], [8.313, 7.125, 11.436], [2.571, 5.163, 8.316], [4.986, 8.916, 6.087], [5.249, 9.401, 17.838], [1.626, 0.252, 9.459], [9.487, 8.147, 11.012], [0.806, 8.001, 5.594], [0.138, 6.085, 7.259], [6.625, 2.439, 6.464], [4.792, 0.386, 13.554], [8.228, 1.171, 10.39], [7.103, 7.95, 12.184], [0.157, 2.611, 14.786], [7.926, 6.131, 10.208], [3.795, 7.48, 13.969], [2.778, 10.134, 8.48], [0.247, 9.022, 11.498], [1.266, 2.675, 8.37], [3.678, 4.028, 8.681], [6.469, 0.862, 6.984], [3.659, 6.931, 12.427], [4.083, 1.808, 13.529], [7.797, 2.698, 12.541], [7.447, 4.266, 8.244], [7.717, 10.283, 6.928], [4.834, 8.659, 7.693], [3.55, 8.438, 5.4], [6.941, 0.274, 9.916], [1.484, 5.181, 7.09], [7.299, 7.582, 7.678], [1.658, 3.699, 12.046], [7.676, 9.422, 9.398], [10.3, 2.01, 11.935], [5.354, 0.035, 6.059], [2.507, 1.6, 13.11], [2.321, 7.546, 6.022], [3.92, 2.135, 15.117], [3.049, 3.15, 17.594], [3.718, 4.224, 23.549], [6.163, 7.718, 23.596], [10.231, 8.439, 17.486], [6.483, 5.966, 21.784], [7.6, 0.718, 22.064], [5.508, 6.059, 18.047], [3.762, 5.963, 21.588], [2.63, 7.733, 19.986], [6.289, 0.625, 16.182], [9.017, 9.466, 21.588], [7.601, 4.218, 22.07], [8.971, 7.719, 23.545], [3.717, 0.719, 23.54], [2.352, 7.716, 22.066], [6.158, 0.714, 23.589], [1.384, 4.211, 18.185], [2.696, 0.781, 19.9], [10.46, 7.66, 19.852], [9.3, 9.353, 19.369], [10.348, 4.039, 19.539], [8.965, 0.72, 23.541], [8.043, 6.117, 17.849], [9.37, 6.887, 16.395], [10.265, 5.966, 23.173], [0.152, 5.914, 17.876], [2.352, 4.218, 22.07], [5.016, 9.464, 23.168], [6.482, 2.468, 21.782], [1.237, 9.467, 21.786], [6.599, 4.228, 18.306], [1.265, 0.288, 15.607], [6.162, 4.213, 23.6], [5.044, 8.518, 14.036], [9.01, 2.472, 21.588], [5.014, 5.965, 23.176], [2.348, 0.718, 22.069], [3.761, 2.474, 21.59], [9.287, 5.902, 19.534], [7.603, 7.716, 22.07], [3.908, 2.413, 19.476], [1.233, 5.966, 21.779], [7.925, 0.644, 19.918], [5.394, 2.439, 17.913], [7.86, 7.664, 19.928], [9.424, 2.174, 19.389], [8.969, 4.224, 23.546], [3.765, 9.464, 21.584], [1.232, 2.467, 21.779], [10.391, 0.476, 19.288], [5.169, 0.702, 19.645], [2.519, 4.123, 19.911], [9.754, 8.29, 14.87], [1.407, 7.646, 18.354], [4.278, 6.24, 14.897], [10.264, 9.466, 23.175], [4.04, 5.99, 19.498], [0.913, 7.714, 23.596], [0.908, 0.718, 23.598], [5.014, 2.467, 23.175], [5.1, 7.796, 19.825], [0.912, 4.214, 23.596], [7.792, 4.465, 19.928], [3.721, 7.717, 23.538], [3.848, 9.537, 19.452], [10.263, 2.467, 23.173], [6.501, 7.79, 18.416], [7.888, 2.498, 18.128], [6.631, 0.713, 18.252], [6.488, 9.465, 21.776], [9.011, 5.968, 21.588], [9.871, 4.317, 13.612], [6.659, 4.82, 13.44], [5.094, 4.19, 19.68], [0.763, 9.352, 14.484], [4.981, 2.888, 12.71], [7.813, 0.177, 15.399], [2.502, 8.373, 14.576], [8.178, 7.898, 13.868], [2.622, 5.973, 18.03], [5.955, 4.283, 16.186], [0.096, 9.917, 12.829], [5.999, 9.613, 12.789], [7.789, 9.411, 17.946], [7.445, 6.914, 15.307], [10.183, 5.507, 15.345], [3.942, 10.078, 15.842], [9.269, 0.787, 16.156], [4.495, 3.194, 16.43], [6.029, 5.683, 14.961], [2.653, 9.161, 17.808]]}, "structure_after_r2SCAN": {"cell_angstrom": [10.5, 10.5, 29.0], "elements": "Si Si O O Si O O Si O Si Si Si O O O O Si Si O O O O Si O O O O O Si O Si O O O O O Si O Si O Si O O O O O O O O O Si O Si Si Si Si O Si O O O O O Si Si O O O O O O Si O O O O O O Hf O O O O O Hf O O Hf O Hf O O Hf O O O Hf Hf O Hf Hf O O Hf O O O O Hf Hf O Hf Hf Hf O O O O Hf O O O O O O O Hf O Hf Hf O O Hf O O O O Hf Hf Hf O Hf O O Pr O O Ga O Ga O Ga O O O Ga O O O Pr O Ga Ga O", "tags": "10011110111001011101001010100101101010011100011111101000111000010011101011221221211222222111112112122221121222212121111222111111212221212121112211111111111111111111", "positions_angstrom": [[6.394, 3.615, 12.385], [10.06, 7.42, 6.499], [2.42, 7.739, 7.637], [3.478, 7.965, 9.967], [0.346, 1.442, 15.848], [0.929, 3.636, 9.662], [6.423, 4.002, 10.779], [6.4, 3.985, 7.045], [5.879, 10.294, 11.055], [1.466, 1.955, 12.001], [8.823, 2.292, 11.313], [7.18, 6.887, 6.192], [9.618, 8.591, 7.55], [3.634, 4.213, 10.302], [2.889, 2.609, 8.561], [0.608, 9.662, 10.065], [2.018, 4.384, 10.637], [7.668, 4.517, 9.846], [6.654, 5.325, 6.102], [8.938, 6.288, 12.726], [2.307, 5.9, 5.841], [6.117, 7.909, 5.462], [2.684, 7.23, 11.194], [0.992, 3.598, 7.035], [1.763, 5.95, 10.787], [8.722, 7.001, 5.633], [1.584, 8.162, 11.858], [6.251, 1.048, 8.609], [8.091, 9.01, 7.915], [7.605, 9.623, 13.739], [3.432, 8.661, 8.487], [2.054, 1.194, 10.692], [0.51, 2.314, 17.267], [0.709, 1.144, 8.482], [8.932, 3.63, 10.386], [4.889, 4.062, 7.614], [8.316, 7.045, 11.422], [2.571, 5.163, 8.316], [4.986, 8.916, 6.087], [5.413, 9.177, 17.728], [1.61, 0.232, 9.458], [9.474, 8.117, 11.058], [0.806, 8.001, 5.594], [0.138, 6.085, 7.259], [6.625, 2.439, 6.464], [4.765, 0.172, 13.435], [8.126, 1.13, 10.505], [7.056, 7.802, 12.135], [0.355, 2.494, 14.627], [7.982, 6.074, 10.164], [3.824, 7.34, 13.969], [2.778, 10.134, 8.48], [0.253, 8.992, 11.498], [1.266, 2.675, 8.37], [3.678, 4.028, 8.681], [6.469, 0.862, 6.984], [3.675, 6.858, 12.406], [4.151, 1.636, 13.475], [7.872, 2.772, 12.587], [7.447, 4.266, 8.244], [7.717, 10.283, 6.928], [4.834, 8.659, 7.693], [3.55, 8.438, 5.4], [6.895, 0.232, 9.921], [1.484, 5.181, 7.09], [7.299, 7.582, 7.678], [1.663, 3.634, 12.052], [7.707, 9.432, 9.391], [10.305, 1.958, 11.903], [5.354, 0.035, 6.059], [2.572, 1.535, 13.078], [2.321, 7.546, 6.022], [4.057, 1.899, 15.076], [3.195, 2.915, 17.528], [3.889, 3.981, 23.457], [6.334, 7.475, 23.504], [10.419, 8.259, 17.393], [6.654, 5.723, 21.692], [7.771, 0.475, 21.972], [5.666, 5.831, 17.956], [3.933, 5.72, 21.496], [2.796, 7.494, 19.884], [6.412, 0.431, 16.075], [9.188, 9.223, 21.496], [7.772, 3.974, 21.978], [9.142, 7.476, 23.453], [3.888, 0.476, 23.448], [2.522, 7.472, 21.974], [6.329, 0.471, 23.497], [1.532, 3.999, 18.102], [2.866, 0.541, 19.806], [10.627, 7.444, 19.751], [9.471, 9.148, 19.287], [10.517, 3.82, 19.454], [9.136, 0.477, 23.449], [8.201, 5.911, 17.761], [9.495, 6.761, 16.337], [10.436, 5.723, 23.081], [0.3, 5.712, 17.778], [2.523, 3.974, 21.978], [5.187, 9.221, 23.076], [6.653, 2.225, 21.69], [1.408, 9.224, 21.694], [6.759, 3.998, 18.221], [1.404, 0.165, 15.528], [6.333, 3.97, 23.508], [5.102, 8.351, 14.061], [9.181, 2.228, 21.496], [5.185, 5.722, 23.084], [2.519, 0.475, 21.977], [3.932, 2.231, 21.498], [9.453, 5.682, 19.443], [7.774, 7.473, 21.978], [4.064, 2.177, 19.394], [1.404, 5.723, 21.687], [8.076, 0.422, 19.822], [5.55, 2.213, 17.827], [8.026, 7.432, 19.833], [9.549, 1.976, 19.314], [9.14, 3.981, 23.454], [3.936, 9.221, 21.492], [1.402, 2.224, 21.687], [10.533, 0.292, 19.182], [5.335, 0.463, 19.536], [2.688, 3.894, 19.826], [9.766, 8.207, 14.801], [1.582, 7.414, 18.256], [4.268, 6.089, 14.894], [10.435, 9.222, 23.083], [4.202, 5.753, 19.407], [1.084, 7.471, 23.504], [1.078, 0.475, 23.506], [5.184, 2.224, 23.083], [5.27, 7.567, 19.724], [1.083, 3.971, 23.504], [7.974, 4.207, 19.822], [3.892, 7.474, 23.446], [4.019, 9.302, 19.356], [10.434, 2.224, 23.081], [6.666, 7.56, 18.319], [8.044, 2.262, 18.003], [6.789, 0.474, 18.145], [6.658, 9.222, 21.684], [9.182, 5.725, 21.496], [10.051, 4.26, 13.514], [6.516, 4.862, 13.349], [5.266, 3.958, 19.591], [0.81, 9.244, 14.461], [5.078, 2.71, 12.676], [7.915, 0.104, 15.206], [2.544, 8.245, 14.551], [8.167, 7.776, 13.846], [2.784, 5.733, 17.94], [6.075, 4.088, 16.088], [0.168, 9.909, 12.82], [5.994, 9.426, 12.706], [7.964, 9.189, 17.857], [7.484, 6.797, 15.307], [10.376, 5.484, 15.225], [4.057, 9.896, 15.78], [9.4, 0.679, 15.909], [4.64, 2.975, 16.371], [6.04, 5.579, 14.977], [2.822, 8.934, 17.714]]}, "notes_on_the_results": {"known_limit": "Where our DFT code holds a lanthanide's 4f shell in the core, it uses pslibrary's PAW files with an added f projector. That projector was set by agreement with VASP, so a repeat in VASP isn't wholly independent. "}, "run_times": ["melt and quench of 2 cells with the learned potential PET-MAD, 64 runs (164 atoms): 2,189 to 5,315 s each on 4 vCPUs (AMD EPYC, Intel Xeon).", "r²SCAN relaxation in our DFT code, 127 runs (164 atoms): 112 to 1,288 s each on 16 vCPUs (AMD EPYC, Intel Xeon).", "HSE06 single point in our DFT code, 4 runs (164 atoms): 423 to 804 s each on 16 vCPUs (AMD EPYC, Intel Xeon).", "r²SCAN relaxation in our DFT code (164 atoms): 599 s on 16 vCPUs (AMD EPYC)."]}